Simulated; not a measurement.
{"formula": "NbF5", "space_group": "C2/m", "property": "relaxed structure and ground state", "method": {"name": "r²SCAN+D3", "program": "dft", "in_general": "The crystal is relaxed with density functional theory in a plane-wave PAW code, using r²SCAN+D3, with spin. That is r²SCAN, a meta-GGA functional, with the D3(BJ) correction for dispersion forces. DFT starts from a learned potential's guess (PET-MAD or PET-OMat) where that lies near the starting structure, and from the starting structure too where the guess goes far. A few collinear magnetic orders are tried wherever a moment survives, and the relaxation keeps the starting symmetry unless such an order lowers it. All this is at 0 K, for perfectly ordered crystals, without zero-point energy, spin–orbit coupling or a Hubbard U. D3 adds an attraction between pairs of atoms, whose strength goes by their elements and their numbers of neighbours. It is used with Becke–Johnson damping and without its three-body term. D4 has one, but its pair terms differ too, since they depend on charges and have other fitted numbers. In the binding between layers, chains or molecules, that difference outweighed the triples in about half of 38 crystals that we compared. For some elements the pairs' strength can change abruptly with the number of neighbours, which put steps of up to 75 meV per atom in the energies of their measured crystals as we scaled the cells. Such steps turned up with Cr, Mn, Fe, Co, Ni, Ge, Mo, Tc, Ru, Pd, In, Sn, W, Re, Tl and Pb, though seldom with some of them."}, "values": {"volume_Å3_per_atom": 13.73, "density_g_per_cm3": 3.79, "formation_energy_eV_per_atom": -3.325, "band_gap_eV": 5.54, "least_direct_gap_eV": 5.55, "magnetic_order": "none"}, "structure": {"cell": {"a": 9.453, "b": 14.275, "c": 4.935, "beta": 98.21}, "sites": [["Nb", "4g", 0, 0.2048, 0], ["Nb", "4i", 0.2619, 0, 0.741], ["F", "4i", 0.1285, 0, 0.4274], ["F", "4i", 0.3456, 0, 0.1082], ["F", "8j", 0.1118, 0.1861, 0.3374], ["F", "8j", 0.1207, 0.2894, 0.8726], ["F", "8j", 0.1231, 0.0963, 0.8789], ["F", "8j", 0.1296, 0.4027, 0.356]], "relaxed_in": "r²SCAN+D3", "starting_structure": "a calculated one from the Materials Project", "before_relaxation": {"space_group": "C2/m", "cell": {"a": 9.51, "b": 14.378, "c": 4.941, "beta": 98.57}, "sites": [["Nb", "4g", 0, 0.2051, 0], ["Nb", "4i", 0.2626, 0, 0.7419], ["F", "4i", 0.1276, 0, 0.4227], ["F", "4i", 0.3468, 0, 0.1153], ["F", "8j", 0.1129, 0.1861, 0.3434], ["F", "8j", 0.122, 0.2904, 0.873], ["F", "8j", 0.1235, 0.0963, 0.8799], ["F", "8j", 0.1273, 0.4021, 0.3538]]}}, "notes_on_the_results": {"notes": ["Relaxed NbF₅: space group C2/m, 24 atoms in the primitive cell, 13.73 Å³ per atom, 3.79 g/cm³", "Neighbours: Nb1 and Nb2 have 6 F at 1.83 to 2.08 Å [NbF₆ octahedron, uneven bonds, angles 83 to 99°]. F1, F2, F3, F4 and F6 have 1 Nb at 1.83 to 1.87 Å. F5 has 2 Nb at 2.08 Å (173° apart).", "The strongest bonds, judged by their lengths, form separate Nb₄F₂₀ groups, and the shortest contact between those is F–F at 2.63 Å.", "Formation energy: −3.325 eV per atom, from bcc Nb (space group Im-3m) and F₂ molecules.", "Magnetism: no moments survive from a start with parallel spins.", "Band gap (r²SCAN+D3): 5.54 eV, indirect, from Γ to the zone-boundary point k = (0, 1, 0). The least direct gap is 5.55 eV, at a point near k = (0.17, 1, 0.25). Here k is in the reciprocal axes of the conventional cell."]}, "run_times": {"this_calculation": ["r²SCAN+D3 single point (24 atoms, 36 k-points, spin-polarised): 9 s on 16 vCPUs (AMD EPYC).", "r²SCAN+D3 relaxation, 2 runs (24 atoms): 12 s (128 k-points, 2 steps) and 13 s (36 k-points, 8 steps) on 16 vCPUs (AMD EPYC).", "r²SCAN+D3 single point with band energies, 3 runs (24 atoms, 36 k-points): from 3 s (bands at 17 k-points) to 14 s (bands at 90 k-points) on 16 vCPUs, summing to 22 s.", "s-dftd3, D3 dispersion energies at several volumes (24 atoms): 1 s on 4 vCPUs (AMD EPYC).", "Together these used 15 vCPU-minutes."]}}